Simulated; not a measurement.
{"formula": "CsAlF4", "space_group": "P-62m", "property": "quasiparticle band gap", "method": {"name": "G₀W₀ from r²SCAN, without phonons or spin–orbit coupling, but for the values that name the coupling", "program": "dft", "known_error": "In our tests on 11 crystals to which it gave over 7 eV, G₀W₀ from r²SCAN missed the measured band gap by 0.45 eV on average and by up to 0.9, and was too wide in all five oxides and too narrow in three of four fluorides."}, "notes": ["For the gap with spin–orbit coupling, each band edge is moved as the coupling moves it in r²SCAN.", "Excitons absorb light below this gap: in our calculations on halides by 0.1 eV in a network with a narrow gap, as in PbI₂, and by 0.5 to 2.3 eV where the gap is wide or the complexes are separate, as in NaCl, LiF and Cs₂TiBr₆.", "The DFT code gives the quasiparticle levels, and our own scripts extrapolate them in plane waves and k-points and interpolate them onto a denser mesh of k-points.", "Coordinates of k are in the reciprocal axes of the conventional cell."], "structure": {"cell": {"a": 9.467, "c": 3.717}, "sites": [["Cs", "3f", 0.4305, 0, 0], ["Al", "3g", 0.7828, 0, 0.5], ["F", "3f", 0.7908, 0, 0], ["F", "3g", 0.1546, 0, 0.5], ["F", "6k", 0.1572, 0.7357, 0.5]], "relaxed_in": "r²SCAN", "starting_structure": "a measured one from the Crystallography Open Database"}, "values": {"band_gap_eV": 11.87, "gap_type": "indirect, but nearly direct", "valence_top_at": "K", "conduction_bottom_at": "Γ", "least_direct_gap_eV": 11.92, "least_direct_gap_at": "Γ", "numerical_error_eV": 0.16, "quasiparticle_weight_at_valence_top": 0.82, "quasiparticle_weight_at_conduction_bottom": 0.9, "gap_between_the_same_states_in_r²SCAN_eV": 8.07, "gap_between_the_same_states_with_bare_exchange_eV": 18.9, "band_gap_with_spin_orbit_eV": 11.86, "least_direct_gap_with_spin_orbit_eV": 11.88}, "ground_state": {"method": "r²SCAN", "program": "dft", "energy_above_hull_meV_per_atom": 0, "band_gap_eV": 8.07, "magnetic_order": "none"}, "notes_on_the_results": {"notes": ["Other k-points, in another valley or along a flat band, lie so near an edge in energy that whether the gap is direct is too close to tell. Taken at face value, the valence band is 0.02 eV lower at a point near k = (0.33, 0, 0) than at K.", "On 54 k-points, with the screening and the empty bands cut off at 100 eV, G₀W₀'s gap is an unconverged 11.11 eV. Extrapolating the mesh, from 16 and 54 points, changes that by 0.00 eV. Extrapolating the basis, by runs with harder PAW files and cutoffs of up to 260 eV on a coarser mesh, and by a remainder that is fitted to higher cutoffs in small cells, changes it by +0.76 eV. The numerical error is about ±0.16 eV, mostly from the basis.", "Leaving out phonons usually makes so wide a gap wider than the real one, but G₀W₀ itself can fall short here, and the two errors then partly cancel: against measured gaps with the phonons' narrowing removed, G₀W₀ from r²SCAN was 0.3 eV too narrow in MgO and 0.9 in LiF.", "Spin–orbit coupling changes r²SCAN's gap by under 0.02 eV."]}, "run_times": {"this_property": ["G₀W₀@r²SCAN quasiparticle energies with their ground state, 4 runs (18 atoms): from 16 s (3 k-points, 715 bands, 100 eV screening cutoff) to 2.3 min (3 k-points, 1,460 bands, 165 eV screening cutoff) on 4 vCPUs, summing to 4.8 min.", "G₀W₀@r²SCAN quasiparticle energies with their ground state, 2 runs (18 atoms): 84 s (54 k-points, 715 bands, 100 eV screening cutoff) and 2.1 min (3 k-points, 2,818 bands, 260 eV screening cutoff) on 16 vCPUs (AMD EPYC).", "r²SCAN single point with band energies (18 atoms, 54 k-points, bands at 12 k-points): 14 s on 4 vCPUs (AMD EPYC).", "r²SCAN+SOC single point with band energies (18 atoms, 54 k-points, with a search for the band edges over many further k-points): 21 s on 16 vCPUs (AMD EPYC).", "Together these used 82 vCPU-minutes."]}}